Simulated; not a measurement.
{"formula": "Y6Al3S14", "space_group": "P3", "property": "band gap", "method": {"name": "HSE06, without phonons or spin–orbit coupling", "program": "dft", "known_error": "In our tests HSE06 and r²SCAN disagreed on which magnets are half-metals, as on Co₂MnSi and Co₂FeSi, and we have no test of one spin's gap against measurement."}, "notes": ["HSE06 exaggerates a metal's splitting of the spins, and can make a half-metal of one that really has no such gap, or no moments.", "The calculation keeps the crystal's symmetry, so it could miss a gap that needs orbitals or charges to order, or atoms to pair."], "caution": "The crystal's structure or ground state is in some doubt; see the notes after the results.", "values": {"band_gap_eV": 0.0, "gap_of_one_spin_eV": 3.49, "sizes_of_the_largest_moments_within_atomic_spheres_μB": {"S": 0.18}}, "structure": {"cell": {"a": 9.564, "c": 6.154}, "sites": [["Y", "3d", 0.0374, 0.4864, 0], ["Y", "3d", 0.2877, 0.1796, 0.493], ["Al", "1a", 0, 0, 0.0656], ["Al", "1b", "1/3", "2/3", 0.5714], ["Al", "1c", "2/3", "1/3", 0.6791], ["S", "1a", 0, 0, 0.7044], ["S", "1b", "1/3", "2/3", 0.209], ["S", "3d", 0.0962, 0.2432, 0.2205], ["S", "3d", 0.1909, 0.7665, 0.727], ["S", "3d", 0.4289, 0.2301, 0.8913], ["S", "3d", 0.5306, 0.0972, 0.4255]], "relaxed_in": "r²SCAN", "starting_structure": "a calculated one from the Alexandria database"}, "ground_state": {"method": "r²SCAN", "program": "dft", "energy_above_hull_meV_per_atom": 46, "band_gap_eV": 0.0, "magnetic_order": "ferromagnetic", "kind_of_order_is_decided_in_this_method": false}, "notes_on_the_results": {"notes": ["It is a half-metal in HSE06: the majority spin has a gap of 3.49 eV, with the Fermi level about 0.2 eV above the gap's lower edge.", "In r²SCAN it isn't a half-metal.", "The remaining notes are on the crystal's structure and ground state.", "The magnetic order is undecided, since the lowest states are too close to rank with confidence. DFT often gives a metal weak moments that the real one lacks, so this one's may not be real.", "The ground state's Fermi level lies about 0.2 eV below a gap of about 2.7 eV, with 1 hole between them for every 23 atoms. A functional without exact exchange, or a high symmetry, can spread out a carrier that the real crystal traps."]}, "run_times": {"this_property": ["HSE06 single point with band energies (23 atoms, 36 k-points, bands at 7 k-points, spin-polarised): 80 s on 32 vCPUs (AMD EPYC)."]}}